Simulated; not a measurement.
{"formula": "BN", "crystal": "cubic BN", "space_group": "F-43m", "property": "how much a point defect lowers the lattice thermal conductivity", "of": {"defect": "Na on B's site", "site": "4a (0, 0, 0)", "charge": -2, "unpaired_electrons": 0, "guest's_distance_from_that_site_in_r²SCAN_Å": 0.0, "masses_amu": {"Na": 23.0, "B": 10.8}, "1e20_per_cm3_as_percent_of_the_atoms": 0.059}, "series": ["Defects on B's site in cubic BN, at a charge of −2, as scatterers of heat", "Na on B's site in cubic BN, at each charge, as a scatterer of heat", "Na on B's site in different crystals, at a charge of −2, as a scatterer of heat"], "method": {"programs": "VASP 6.6.1 for the forces, phono3py 4.13 for three-phonon scattering and the Boltzmann equation, FourPhonon 1.3 for four-phonon scattering, and our own scripts for the sum over the three lowest branches, isotope scattering (by Tamura's formula), relaxations, force constants and T-matrix", "steps": ["The defect's spin and starting structure were taken from a separate search of ours in VASP, among several structures. By that search's energies in r²SCAN, set against HSE06's band edges, this is its stable charge for Fermi levels from 2.85 to 5.79 eV above the valence-band top, in a gap of 5.79 eV.", "It was relaxed in r²SCAN in supercells of 64 and 216 sites, and from r²SCAN's structure in HSE06 and in PBEsol in 64, each at that method's own lattice constants, in a uniform background charge. Since one k-point can distort a defect in the small supercell, r²SCAN relaxed it there with 4 symmetric ones, and the force that one alone then leaves was taken out of the other two methods' relaxations. Its distances and stretching constants are given for the large supercell in r²SCAN, and for the small one in the other two.", "In each of those, force constants were calculated for the guest and its first neighbours, and for any far-moved or spin-bearing atoms and their neighbours, by moves of ±0.02 Å, with symmetry used for equivalent atoms. In r²SCAN's small supercell that was done for the nearest 17 atoms, out to about the second neighbours, and every method takes the outer ones' part from there. HSE06 and PBEsol take the change from the small supercell to the large one from r²SCAN. Further out, to about 7 Å, the change in the force constants comes from the defect's strain and the pure crystal's third-order constants.", "Each phonon's rate of scattering is the T-matrix's, which holds to all orders for one defect in an endless crystal (after Mingo and others, 2010). It's averaged over the defect's orientations, multiplied by the concentration, and added to the phonon's other rates. A rate that is given for a frequency is a weighted mean over the phonons within about 12% of it, each scaled to it as the fourth power (or within about 20% and as the square, for the pure crystal's). So near a sharp resonance it can be far from the rate at that very frequency. Mass and bonds interfere, so their separate parts don't add up to the whole. A resonance here is a frequency at which one scattering channel's phase shift rises through an odd multiple of π/2, where that channel scatters as strongly as it can. It may be sharp or very broad, and is counted only if the shift goes on by at least 0.1π before it falls back. The shifts are found with the crystal's spectrum smoothed over about 0.2% of its highest frequency, so a resonance that needs a sharper feature of that spectrum, such as a flat band's edge, isn't counted. In 200 tests on coarser grids of frequencies and wavevectors, 96% gave the same result within 3%. In the others the lowest resonance moved by up to 60%, or was found on only one grid.", "The pure crystal was relaxed in each method, at 0 K and with no thermal expansion. HSE06's was relaxed in r²SCAN with the hybrid's change in the forces and stress added, as found in a supercell of 64 atoms.", "Its harmonic force constants come from moving each atom by ±0.02 Å, in r²SCAN in a supercell of 216 atoms. HSE06's and PBEsol's are those, plus the method's own difference from r²SCAN in 64 atoms. Each supercell has one k-point, away from Γ, and a cutoff of 420 eV. The dipoles' long-range part has VASP's Born charges in PBEsol, and the electronic permittivity in r²SCAN from our DFT code. It's multiplied by 0.97 in HSE06 and 0.83 in PBEsol, as fitted to their distant force constants.", "Its third- and fourth-order constants were fitted to the forces in small, randomly shaken supercells, in r²SCAN and in PBEsol. HSE06 has no fit of its own. It takes r²SCAN's, with the third order multiplied by 1.06, the ratio of the two methods' cubic forces in one shaken supercell.", "The conductivity is the lattice's alone, with three-phonon, four-phonon and natural isotope scattering, and is a mean over directions unless one is named. Relaxation times were summed over a mesh of 29,791 wavevectors, except in the three lowest branches, which our own script summed over 6,000 distinct ones that crowd towards Γ. There the three- and four-phonon rates are interpolated, with the three-phonon ones near Γ calculated on meshes two and four times as fine. For longer waves than were calculated, both are taken to fall as the square of the frequency. What the full solution of the Boltzmann equation adds to the relaxation times' result was taken from a mesh of 9,261 wavevectors, and the tunnelling between branches was added."], "known_error": "This method missed our pass mark against measurements at 300 K. For 11 impurities that give few free carriers, r²SCAN's added thermal resistivity is typically off by a factor of 1.6, either way, where the mark was 1.5. The worst three are off by 2.5 to 3, and the conductivity itself typically by 22%. Of 21 pairs of their samples that differ clearly, 15 are in the right order. A twelfth impurity gave no result. It's much worse for dopants that give free carriers. For five in Si, 3C-SiC and GaN, the measured added resistivity is typically four times r²SCAN's, and can be far more, probably because the carriers' own scattering is left out. So these values aren't those of a crystal with that many free carriers. The change in the force constants is cut off beyond the nearest atoms, in every method alike. Against r²SCAN's own forces for a frozen sound wave, on ten dopants, that put the bonds' part of the scattering off by about 10% in the middle of the acoustic band, and by a typical factor of 1.5 (2.7 at worst) at the lowest frequencies tested, either way. Against published calculations of 12 defects, r²SCAN's added resistivity is within 40% for nine. For three shallow dopants it's about two to four times smaller than theirs, which we haven't explained."}, "results": {"r²SCAN": {"mean_conductivity_at_300_K_without_free_carriers_W_per_m_K": {"pure": 788, "1e17 per cm³": 785, "1e18 per cm³": 759, "1e19 per cm³": 620, "1e20 per cm³": 317, "1e21 per cm³": 108}, "defects_per_cm3_that_lower_it_by": {"a tenth": 3.4e+18, "half": 5.7e+19}, "with_1e20_defects_per_cm3": {"fall_at_300_K_percent": 60, "added_thermal_resistivity_at_300_K_m_K_per_kW": 1.9, "conductivity_at_300_K_with_part_of_the_scattering_W_per_m_K": {"the change of mass alone": 572, "the change of the bonds alone": 327}, "other_conductivities_W_per_m_K": {"at 200 K": {"pure": 1530, "with_defects": 515}, "at 400 K": {"pure": 588, "with_defects": 274}, "at 600 K": {"pure": 414, "with_defects": 232}, "with boundaries that limit free paths to 20 nm, at 300 K": {"pure": 67.5, "with_defects": 53.5}, "with boundaries that limit free paths to 100 nm, at 300 K": {"pure": 216, "with_defects": 123}, "with boundaries that limit free paths to 1000 nm, at 300 K": {"pure": 535, "with_defects": 207}}, "below_which_half_of_the_heat_is_carried_by_relaxation_times_at_300_K": {"frequency_THz": {"pure": 11}, "free_path_nm": {"pure": 270}}, "mean_scattering_rates_of_phonons_at_300_K_per_ns": {"3 THz": {"by_the_defects": 0.52, "by_their_mass_alone": 0.022, "by_their_bonds_alone": 0.44, "in_the_pure_crystal": 5.4}, "4 THz": {"by_the_defects": 2.1, "by_their_mass_alone": 0.074, "by_their_bonds_alone": 1.6, "in_the_pure_crystal": 9.0}, "6 THz": {"by_the_defects": 36, "by_their_mass_alone": 0.45, "by_their_bonds_alone": 13, "in_the_pure_crystal": 19}, "8 THz": {"by_the_defects": 570, "by_their_mass_alone": 1.9, "by_their_bonds_alone": 130, "in_the_pure_crystal": 27}, "12 THz": {"by_the_defects": 110, "by_their_mass_alone": 23, "by_their_bonds_alone": 190, "in_the_pure_crystal": 39}, "16 THz": {"by_the_defects": 130, "by_their_mass_alone": 63, "by_their_bonds_alone": 140, "in_the_pure_crystal": 69}}}, "lowest_resonance": {"frequency_THz": 7.8}, "the_guest's_neighbours": [{"to": "4 N", "distance_Å": 1.89, "stretching_constant_eV_per_Å2": 18.4}], "B's_neighbours_in_the_pure_crystal": [{"to": "4 N", "distance_Å": 1.56, "stretching_constant_eV_per_Å2": 9.3}], "principal_stiffnesses_against_moving_that_atom_alone_eV_per_Å2": {"Na": [24.0, 24.0, 24.0], "B in the pure crystal": [33.1, 33.1, 33.1]}}, "HSE06": {"mean_conductivity_at_300_K_without_free_carriers_W_per_m_K": {"pure": 879, "1e17 per cm³": 875, "1e18 per cm³": 843, "1e19 per cm³": 683, "1e20 per cm³": 347, "1e21 per cm³": 120}, "defects_per_cm3_that_lower_it_by": {"a tenth": 3e+18, "half": 5.4e+19}, "with_1e20_defects_per_cm3": {"fall_at_300_K_percent": 60, "added_thermal_resistivity_at_300_K_m_K_per_kW": 1.7, "conductivity_at_300_K_with_part_of_the_scattering_W_per_m_K": {"the change of mass alone": 640, "the change of the bonds alone": 360}, "other_conductivities_W_per_m_K": {"at 200 K": {"pure": 1720, "with_defects": 571}, "at 400 K": {"pure": 651, "with_defects": 298}, "at 600 K": {"pure": 460, "with_defects": 253}, "with boundaries that limit free paths to 20 nm, at 300 K": {"pure": 69.4, "with_defects": 55.3}, "with boundaries that limit free paths to 100 nm, at 300 K": {"pure": 226, "with_defects": 129}, "with boundaries that limit free paths to 1000 nm, at 300 K": {"pure": 579, "with_defects": 220}}, "below_which_half_of_the_heat_is_carried_by_relaxation_times_at_300_K": {"frequency_THz": {"pure": 11}, "free_path_nm": {"pure": 310}}, "mean_scattering_rates_of_phonons_at_300_K_per_ns": {"3 THz": {"by_the_defects": 0.48, "by_their_mass_alone": 0.021, "by_their_bonds_alone": 0.41, "in_the_pure_crystal": 4.7}, "4 THz": {"by_the_defects": 1.9, "by_their_mass_alone": 0.07, "by_their_bonds_alone": 1.5, "in_the_pure_crystal": 8.4}, "6 THz": {"by_the_defects": 32, "by_their_mass_alone": 0.42, "by_their_bonds_alone": 12, "in_the_pure_crystal": 16}, "8 THz": {"by_the_defects": 570, "by_their_mass_alone": 1.7, "by_their_bonds_alone": 120, "in_the_pure_crystal": 23}, "12 THz": {"by_the_defects": 100, "by_their_mass_alone": 21, "by_their_bonds_alone": 190, "in_the_pure_crystal": 35}, "16 THz": {"by_the_defects": 130, "by_their_mass_alone": 61, "by_their_bonds_alone": 140, "in_the_pure_crystal": 65}}}, "lowest_resonance": {"frequency_THz": 7.8}, "the_guest's_neighbours": [{"to": "4 N", "distance_Å": 1.87, "stretching_constant_eV_per_Å2": 19.7}], "B's_neighbours_in_the_pure_crystal": [{"to": "4 N", "distance_Å": 1.56, "stretching_constant_eV_per_Å2": 10.5}], "principal_stiffnesses_against_moving_that_atom_alone_eV_per_Å2": {"Na": [23.9, 23.9, 23.9], "B in the pure crystal": [34.8, 34.8, 34.8]}}, "PBEsol": {"mean_conductivity_at_300_K_without_free_carriers_W_per_m_K": {"pure": 844, "1e17 per cm³": 840, "1e18 per cm³": 810, "1e19 per cm³": 658, "1e20 per cm³": 336, "1e21 per cm³": 116}, "defects_per_cm3_that_lower_it_by": {"a tenth": 3.1e+18, "half": 5.5e+19}, "with_1e20_defects_per_cm3": {"fall_at_300_K_percent": 60, "added_thermal_resistivity_at_300_K_m_K_per_kW": 1.8, "conductivity_at_300_K_with_part_of_the_scattering_W_per_m_K": {"the change of mass alone": 615, "the change of the bonds alone": 349}, "other_conductivities_W_per_m_K": {"at 200 K": {"pure": 1640, "with_defects": 551}, "at 400 K": {"pure": 626, "with_defects": 288}, "at 600 K": {"pure": 436, "with_defects": 242}, "with boundaries that limit free paths to 20 nm, at 300 K": {"pure": 69.5, "with_defects": 55.3}, "with boundaries that limit free paths to 100 nm, at 300 K": {"pure": 225, "with_defects": 128}, "with boundaries that limit free paths to 1000 nm, at 300 K": {"pure": 566, "with_defects": 217}}, "below_which_half_of_the_heat_is_carried_by_relaxation_times_at_300_K": {"frequency_THz": {"pure": 11}, "free_path_nm": {"pure": 290}}, "mean_scattering_rates_of_phonons_at_300_K_per_ns": {"3 THz": {"by_the_defects": 0.51, "by_their_mass_alone": 0.023, "by_their_bonds_alone": 0.43, "in_the_pure_crystal": 5.2}, "4 THz": {"by_the_defects": 2.1, "by_their_mass_alone": 0.078, "by_their_bonds_alone": 1.5, "in_the_pure_crystal": 9.2}, "6 THz": {"by_the_defects": 40, "by_their_mass_alone": 0.48, "by_their_bonds_alone": 13, "in_the_pure_crystal": 17}, "8 THz": {"by_the_defects": 510, "by_their_mass_alone": 2.0, "by_their_bonds_alone": 150, "in_the_pure_crystal": 23}, "12 THz": {"by_the_defects": 100, "by_their_mass_alone": 25, "by_their_bonds_alone": 170, "in_the_pure_crystal": 37}, "16 THz": {"by_the_defects": 120, "by_their_mass_alone": 56, "by_their_bonds_alone": 130, "in_the_pure_crystal": 69}}}, "lowest_resonance": {"frequency_THz": 7.6}, "the_guest's_neighbours": [{"to": "4 N", "distance_Å": 1.88, "stretching_constant_eV_per_Å2": 18.7}], "B's_neighbours_in_the_pure_crystal": [{"to": "4 N", "distance_Å": 1.56, "stretching_constant_eV_per_Å2": 10.0}], "principal_stiffnesses_against_moving_that_atom_alone_eV_per_Å2": {"Na": [22.7, 22.7, 22.7], "B in the pure crystal": [33.0, 33.0, 33.0]}}}, "agreement": "At 300 K, 1e20 of these defects per cm³ lower the mean conductivity by 60% in r²SCAN, 60% in HSE06 and 60% in PBEsol. So the methods agree closely on the added resistivity, whose largest value is 1.08 times the smallest. Beside that of the B that it replaces, the guest's mean stiffness is 28% lower in r²SCAN, 31% lower in HSE06 and 31% lower in PBEsol. In every method the change of the bonds alone scatters more than that of mass. The lowest resonance is at 7.8 THz in r²SCAN, 7.8 THz in HSE06 and 7.6 THz in PBEsol.", "structure": {"host": {"cell_in_Å": {"r²SCAN": {"a": 3.613}, "HSE06": {"a": 3.597}, "PBEsol": {"a": 3.607}}, "sites_in_r²SCAN": [["B", "4a", 0.0, 0.0, 0.0], ["N", "4c", 0.25, 0.25, 0.25]], "starting_structure": "a measured one from the Crystallography Open Database"}, "the_guest's_place_in_r²SCAN_as_fractions_of_the_cell": [0.0, 0.0, 0.0], "nearby_atoms_in_r²SCAN_in_Å_from_the_guest_with_x_along_a_and_y_in_the_plane_of_a_and_b": [["Na", 0.0, 0.0, 0.0], ["N", 1.09, 1.09, 1.09], ["N", -1.09, -1.09, 1.09], ["N", -1.09, 1.09, -1.09], ["N", 1.09, -1.09, -1.09], ["B", 1.82, 1.82, 0.05], ["B", -1.82, -1.82, 0.05], ["B", -1.82, 0.05, -1.82], ["B", -0.05, 1.82, -1.82], ["B", 1.82, 0.05, 1.82], ["B", -0.05, -1.82, 1.82], ["B", 1.82, -1.82, -0.05], ["B", 0.05, -1.82, -1.82], ["B", 1.82, -0.05, -1.82], ["B", -1.82, 1.82, -0.05], ["B", -1.82, -0.05, 1.82], ["B", 0.05, 1.82, 1.82]]}, "notes": {"on all the methods": ["These values are for this defect alone, spread at random, with no clusters or precipitates. The higher concentrations may be far more than the crystal can dissolve.", "A charged defect comes with free carriers or with other defects that balance its charge, and their own scattering is left out, as is any heat that carriers conduct. For a shallow dopant, the free carriers can scatter more than the dopant does.", "The charge's pull on the ions is included only within the supercell. In 16 tests in r²SCAN, carrying it on to 11 Å by Coulomb's law typically raised the added resistivity by about 10% (from −4 to +21%), so it's probably a little low here, unless other charges screen that pull. The rates at the lowest frequencies typically rose by half, and at most nearly threefold, while some others fell. In 56 more tests it moved the lowest resonance by over 10% in about a tenth, and at most by a factor of two.", "Spin–orbit coupling is left out.", "In r²SCAN, the added resistivity at 1e20 per cm³ changes by 1.7% without the finest mesh of wavevectors, by relaxation times, and by 1.7% if the second neighbours' own force constants come from the strain alone.", "The pure crystal's own force constants and scattering rates were calculated once beforehand, in 86 core-hours, which the runs below leave out.", "VASP prints its BRMIX warning once in a charged cell's first, rough run, since that starts from neutral atoms' density. That one is harmless."]}, "run_times": ["r²SCAN relaxation in VASP (64 atoms): 269 s on 32 vCPUs (Intel Xeon).", "r²SCAN relaxation in VASP, 2 runs (64 to 216 atoms): 104 to 1,501 s each on 16 vCPUs (AMD EPYC, Intel Xeon).", "r²SCAN force constants in VASP, 2 runs (64 to 216 atoms): 316 to 2,501 s each on 16 vCPUs (AMD EPYC).", "the change in the force constants, and the supercell's stability, 4 runs: 1 to 2 s each on 4 vCPUs (AMD EPYC, Intel Xeon).", "the T-matrix, and the Boltzmann equation in phono3py, 3 runs: 268 to 368 s each on 16 vCPUs (Intel Xeon).", "the scattering's phase shifts, for any resonances, 3 runs: 84 s each on 16 vCPUs (Intel Xeon).", "HSE06 relaxation in VASP (64 atoms): 133 s on 16 vCPUs (Intel Xeon).", "HSE06 force constants in VASP (64 atoms): 439 s on 16 vCPUs (Intel Xeon).", "PBEsol relaxation in VASP (64 atoms): 37 s on 16 vCPUs (AMD EPYC).", "PBEsol force constants in VASP (64 atoms): 100 s on 16 vCPUs (Intel Xeon)."]}